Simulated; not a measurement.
{"material": "Pm-3m MgPd(110) on Pm-3m LaZn(110)", "family": "joints between two conductors", "design": {"substrate": "LaZn", "film": "MgPd", "fit": 1}, "method": "One abrupt interface between two stoichiometric slabs in vacuum, at 0 K, with the film strained to the substrate. Indices are on the axes of each space group's standard setting. Each crystal was relaxed beforehand in r²SCAN+rVV10 in VASP. The learned potential PET-MAD ranked its faces and endings, and with D3 chose the arrangement, and but for magnetic metals and some other magnets set the film's thinning and inner displacements and each slab's far face, which DFT holds as they are. r²SCAN+rVV10 in our DFT code (PAW, 480 eV, dipole correction) relaxed up to 6 Å on each side of the interface, and the same atoms of each slab alone, for up to three pairs of endings. The values are those of the pair with the highest work of separation less the cost of its two cuts, which is the potential's less what the bare slabs gain in DFT.", "check_against_measurements": {"summary": "The works were compared with published values for 30 pairs. The 6 pairs of solid elements, whose values rest on estimated surface energies, were 0.27 J/m² off (root mean square), but the 24 of a metal on a carbide, nitride or boride, mostly measured as liquid drops and then raised by 28% (the median by which the solid metals' calculated surface energies exceed their liquids' measured surface tensions), were 1.3 J/m² too high on average, and their differences hardly beat predicting none (1.15 against 1.26 J/m²). The work functions of 41 faces, nearly all of elements, were 0.31 eV off, and 0.11 eV too low on average. Works between other compounds, and the distance, are unchecked. About a fifth of the library was added after this comparison: most of its magnets, ordered alloys and semimetals, every crystal of over 24 atoms, and those with Pr, Nd or a noble gas.", "properties": {"work of separation": {"bar": "missed, with an error in a change of 1.18 J/m², against a bar of 0.45 and 1.44 for predicting no change", "least_change_taken_as_resolved": "1.45 J/m²"}, "contact potential": {"bar": "missed, with an error in a change of 0.41 eV, against a bar of 0.30 and 0.82 for predicting no change", "least_change_taken_as_resolved": "0.45 eV"}}}, "warnings": ["Nothing tests how far the two crystals would react in time, or whether this interface could be grown. Other faces, endings or oxygen contents can give very different values."], "substrate": {"formula": "LaZn", "space_group": "Pm-3m", "lattice_lengths_A": [3.736, 3.736, 3.736], "face": "(110)", "cells_in_the_ending": 1, "outer_planes_before_relaxing": "LaZn, LaZn at 2.6 Å", "on_the_relaxed_bare_face": "each element's outermost atom lies at a depth of 0.0 Å for La and 0.0 Å for Zn", "bare_work_function_eV": 3.22}, "film": {"formula": "MgPd", "space_group": "Pm-3m", "lattice_lengths_A": [3.142, 3.142, 3.142], "face": "(110)", "cells_in_the_ending": 1, "outer_planes_before_relaxing": "MgPd, MgPd at 2.2 Å", "on_the_relaxed_bare_face": "each element's outermost atom lies at a depth of 0.0 Å for Mg and 0.4 Å for Pd", "note": "The lattice lengths are the unstrained crystal's, and the bare levels the strained film's.", "bare_work_function_eV": 4.29}, "fit": "3 cells of MgPd(110) on 2 of LaZn(110), with [1-11] along [1-10], in 39.5 Å² and 56 atoms; the film is strained by −2.9% and −2.9% in the plane and +2.3% along its normal", "values": {"work_of_separation_J_per_m2": 2.04, "shortest_distance_across_A": 2.59, "contact_potential_eV": 1.07}, "standard_errors": {}, "definitions": {"work_of_separation_J_per_m2": "The energy to part the interface into two relaxed slabs, with the film still strained.", "shortest_distance_across_A": "The shortest distance between an atom of the substrate and one of the film.", "contact_potential_eV": "The film's work function less the substrate's, on the bare faces that join."}, "search": ["the learned potential PET-MAD, with D3's dispersion, relaxed 32 placings, and has a work of separation of 2.21 J/m² for this one", "LaZn ends, before relaxing and in one cell of its face, in LaZn, LaZn at 2.6 Å", "MgPd ends, before relaxing and in one cell of its face, in MgPd, MgPd at 2.2 Å"], "other_endings": [], "bonding": "shortest distance across 2.59 Å (Pd–Zn, the film's atom first); contacts within 1.17 times their covalent radii and 0.7 Å of both atoms' shortest: Pd–Zn 5.1 per nm² at 2.59–2.60 Å, Pd–La 5.1 per nm² at 2.81–3.30 Å, Mg–Zn 5.1 per nm² at 2.98–3.02 Å, Mg–La 5.1 per nm² at 3.25–3.27 Å", "structure": {"cell_A": [[0.0, 5.284, 0.0], [-7.473, 0.0, 0.0], [0.0, 0.0, 38.4]], "symbols": "La Zn La Zn La Zn La Zn La Zn La Zn La Zn La Zn La Zn La Zn Mg Pd Mg Pd Mg Pd Mg Pd Mg Pd Mg Pd Mg Pd Mg Pd Mg Pd Mg Pd Mg Pd Mg Pd Mg Pd Mg Pd Mg Pd Mg Pd Mg Pd Mg Pd", "substrate_atoms": 20, "positions_from_the_learned_potential_A": [[-3.74, 5.27, 6.96], [-1.86, 2.63, 7.09], [-3.73, 2.64, 9.64], [-1.86, 0.0, 9.47], [-3.74, 0.0, 12.19], [-1.87, 2.64, 12.19], [-3.81, 2.68, 14.95], [-1.94, 0.03, 14.71], [-3.65, 0.06, 17.46], [-1.75, 2.69, 17.57], [-0.0, 5.27, 6.96], [-5.6, 2.63, 7.09], [-7.47, 2.64, 9.64], [-5.6, 0.0, 9.47], [0.0, 0.0, 12.19], [-5.6, 2.64, 12.19], [-0.09, 2.67, 14.78], [-5.55, 0.05, 14.69], [-7.4, 0.06, 17.17], [-5.67, 2.72, 17.58], [-2.41, 4.48, 31.44], [-4.9, 3.6, 31.17], [-3.66, 2.71, 29.03], [-3.66, 0.07, 29.07], [-2.41, 4.47, 26.8], [-4.9, 3.59, 26.8], [-3.66, 2.71, 24.57], [-3.66, 0.07, 24.55], [-2.37, 4.43, 22.3], [-4.88, 3.6, 22.32], [-3.67, 2.71, 19.9], [-3.66, 0.07, 20.24], [-4.9, 0.95, 31.44], [-7.39, 0.07, 31.17], [-6.15, 4.47, 29.03], [-6.15, 1.83, 29.07], [-4.9, 0.95, 26.8], [-7.39, 0.07, 26.8], [-6.15, 4.48, 24.55], [-6.16, 1.84, 24.55], [-4.95, 0.98, 22.31], [-7.4, 0.07, 22.29], [-6.13, 4.38, 20.07], [-6.13, 1.71, 19.9], [-7.39, 2.72, 31.44], [-2.41, 1.83, 31.17], [-1.17, 0.95, 29.03], [-1.17, 3.59, 29.07], [-7.39, 2.71, 26.8], [-2.41, 1.83, 26.8], [-1.17, 0.94, 24.55], [-1.16, 3.58, 24.55], [-7.4, 2.71, 22.22], [-2.44, 1.82, 22.33], [-1.2, 1.06, 20.07], [-1.19, 3.73, 19.87]], "relaxed_positions_A": [[-3.74, 5.27, 6.96], [-1.86, 2.63, 7.09], [-3.73, 2.64, 9.64], [-1.86, 0.0, 9.47], [-3.74, 0.0, 12.19], [-1.87, 2.64, 12.19], [-3.74, 2.65, 14.92], [-1.88, -0.0, 14.75], [-3.73, 0.06, 17.43], [-1.81, 2.7, 17.6], [-0.0, 5.27, 6.96], [-5.6, 2.63, 7.09], [-7.47, 2.64, 9.64], [-5.6, 0.0, 9.47], [0.0, 0.0, 12.19], [-5.6, 2.64, 12.19], [0.0, 2.65, 14.81], [-5.59, 0.03, 14.74], [-7.46, 0.05, 17.34], [-5.64, 2.69, 17.61], [-2.43, 4.48, 31.56], [-4.92, 3.59, 31.29], [-3.67, 2.71, 29.15], [-3.67, 0.07, 29.18], [-2.43, 4.47, 26.92], [-4.92, 3.59, 26.92], [-3.67, 2.7, 24.67], [-3.67, 0.06, 24.63], [-2.4, 4.44, 22.35], [-4.89, 3.58, 22.4], [-3.68, 2.7, 19.91], [-3.67, 0.06, 20.23], [-4.92, 0.95, 31.56], [-7.41, 0.07, 31.29], [-6.16, 4.47, 29.15], [-6.16, 1.83, 29.18], [-4.92, 0.94, 26.92], [-7.41, 0.06, 26.92], [-6.17, 4.47, 24.63], [-6.17, 1.83, 24.63], [-4.95, 0.96, 22.35], [-7.41, 0.06, 22.37], [-6.13, 4.37, 20.16], [-6.17, 1.72, 19.95], [-7.41, 2.71, 31.56], [-2.43, 1.83, 31.29], [-1.18, 0.95, 29.15], [-1.18, 3.59, 29.18], [-7.41, 2.71, 26.92], [-2.43, 1.83, 26.92], [-1.18, 0.94, 24.64], [-1.17, 3.58, 24.63], [-7.41, 2.7, 22.3], [-2.46, 1.82, 22.41], [-1.23, 1.04, 20.17], [-1.19, 3.68, 19.92]], "largest_force_eV_per_A": 0.029}, "run_times": ["structure search with the learned potential PET-MAD and D3 (56 atoms): 62 s on 16 vCPUs (Intel Xeon).", "r²SCAN+rVV10 relaxation of a slab in our DFT code, 3 runs (20 to 56 atoms): 43 to 250 s each on 16 vCPUs (AMD EPYC, Intel Xeon).", "r²SCAN+rVV10 single point of a slab in our DFT code, 3 runs (20 to 56 atoms): 19 to 67 s each on 16 vCPUs (AMD EPYC)."]}